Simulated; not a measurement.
{"formula": "YAl3N4", "space_group": "Cm", "property": "a dopant's or impurity's charge states, levels and formation energy", "of": {"defect": "Cd on Al's site", "site": ["Al", "2a", 0.2359, 0, 0.8852]}, "series": ["Guests on Al's site in YAl3N4 (Cm)", "Cd on Al's site in different crystals"], "results": {"r²SCAN": {"method": {"name": "r²SCAN supercell at one k-point, searched from several starting structures in PBEsol, corrected for its size, and set against HSE06's band edges, with the energies of the states that are stable or nearly so from a larger supercell of 144 atoms", "program": "VASP 6.6.1 for the supercells and the alignment of the band edges, and our DFT code for the host's permittivities, gap in HSE06 and competing phases, with our own scripts for the search, the relaxations and the size correction", "known_error": "As it's run here, 23 levels of single acceptors were 0.20 eV from measured ones on average, or 48% of their mean depth, and mostly too deep. It gave no value for 1 more, which may be the harder ones. The tests of the method as it's run here weren't blind: the calculation, and our rules for which values count, were refined after results on those cases had been seen, though nothing was fitted to them. With earlier builds and no larger supercell, a blind test missed our pass mark on 15 acceptors, whose depths were 0.20 eV from measured ones on average (75% of the mean depth), and mostly too large. Localised holes have come out as much as 0.8 eV too deep, which for Zn in Ga₂O₃ was 108% of the measured depth. Formation energies were checked only for 8 interstitial 3d metals in Si, and were 0.43 eV (16%) from measured ones on average, and mostly too low.", "formation_energies": "They are VASP's, all lowered by 0.06 eV, which is our DFT code's difference from it on single points at a charge of −1, each with its own elements. That is because VASP's PAW files here are lighter."}, "values": {"host_band_gap_in_HSE06_eV": 3.71, "stable_charges": [0, -1], "further_charges_may_be_stable": true, "transition_levels": [{"charges": "0/-1", "rests_on": "the carrier's orbital in the distorted cell without it, which avoids self-interaction", "below_conduction_band_eV": 2.95, "kind": "hole localised at the defect"}], "formation_energy_with_fermi_level_at_valence_band_top_eV": {"0": 2.29, "-1": 3.05}, "formation_energy_with_fermi_level_in_mid_gap_eV": 1.19, "growth_for_these_energies": {"favours_the_defect": "most", "chemical_potentials_from_elements_at_0_K_eV": {"Cd": 0.0, "Al": -2.23}, "in_equilibrium_with": ["the phases into which the crystal would decompose, in its place", "elemental Cd", "N₂ gas at 1000 K and 1 bar", "solid AlN from the Materials Project"]}, "unpaired_electrons": {"0": 1, "-1": 0}}, "bader_charges": {"method": "Bader's partition of r²SCAN's density in our DFT code, on VASP's structures and spins, in units of e. They are usually much smaller than formal charges.", "by_the_cell's_charge": {"−1": {"guest": 0.89, "atom_that_it_replaces": 2.47, "nearest_neighbours": [{"element": "N", "count": 4, "mean_charge": -2.18, "in_the_perfect_crystal": -2.39}]}}}, "second_code": {"method": "Our DFT code repeated the stable states in r²SCAN as single points on VASP's structures and spins, with its own PAW files and its own energies of the elements. It then searched each for a lower electronic state, with the spin free and the atoms held. The structures, the band edges, any change in a larger supercell and any hydrogen-like estimate are taken from the first calculation, so those aren't checked. For a localised carrier only the closed shell at its structure was repeated, since its energy is taken from that.", "levels_above_valence_band": {"(0/−1)": {"dft_eV": 0.75, "difference_as_percent_of_the_gap": -0.2}}, "formation_energy_from_the_elements_in_mid_gap": {"VASP_eV": 3.48, "dft_eV": 3.42}, "search_by_charge": {"−1": "It found no state more than 0.05 eV lower."}}}, "HSE06": {"method": {"name": "HSE06 supercell at one k-point, with the atoms relaxed from where r²SCAN left them after a search in PBEsol, and from its own state with a further hole, and corrected for its size, with r²SCAN's changes of energy in a larger supercell of 144 atoms", "program": "Our DFT code, after the semilocal runs in VASP 6.6.1, with our own scripts for the search, the relaxations and the size correction", "known_error": "As it's run here, 22 levels of single acceptors were 0.12 eV from measured ones on average, or 29% of their mean depth. It gave no value for 2 more, which may be the harder ones. The tests of the method as it's run here weren't blind: the calculation, and our rules for which values count, were refined after results on those cases had been seen, though nothing was fitted to them. It usually binds a localised hole less deeply than the study in r²SCAN does."}, "values": {"host_band_gap_eV": 3.73, "stable_charges": [0, -1], "further_charges_may_be_stable": true, "transition_levels": [{"charges": "0/-1", "above_valence_band_eV": 0.64, "below_conduction_band_eV": 3.09}], "capture_of_a_carrier": {"charge_before": 0, "captures": "electron", "zero_phonon_line_eV": 3.09, "relaxation_energy_eV": 0.55, "mean_phonon_energy_meV": 64, "huang_rhys_factor": 8.7, "classical_barrier_to_nonradiative_capture_eV": 2.9, "emission_peak_if_radiative_eV": 2.54, "emission_width_at_300_K_eV": 0.48}}}, "DD-RSH-CAM": {"method": {"name": "DD-RSH-CAM supercell at one k-point, with the atoms relaxed from where r²SCAN left them after a search in PBEsol, and corrected for its size, with r²SCAN's changes of energy in a larger supercell of 144 atoms", "program": "Our DFT code, after the semilocal runs in VASP 6.6.1, with our own scripts for the search, the relaxations and the size correction", "known_error": "As it's run here, 20 levels of single acceptors were 0.53 eV from measured ones on average, or 122% of their mean depth, and mostly too deep. We count that as a miss. It gave no value for 4 more, which may be the harder ones. The tests of the method as it's run here weren't blind: the calculation, and our rules for which values count, were refined after results on those cases had been seen, though nothing was fitted to them. Localised holes have come out over 1 eV too deep, which for Li in MgO is over 150% of the measured depth."}, "values": {"host_band_gap_eV": 4.26, "stable_charges": [1, 0, -1], "further_charges_may_be_stable": true, "transition_levels": [{"charges": "+1/0", "above_valence_band_eV": 0.57, "below_conduction_band_eV": 3.69}, {"charges": "0/-1", "above_valence_band_eV": 1.14, "below_conduction_band_eV": 3.12}], "capture_of_a_carrier": {"charge_before": 0, "captures": "electron", "zero_phonon_line_eV": 3.12, "relaxation_energy_eV": 0.67, "mean_phonon_energy_meV": 66, "huang_rhys_factor": 10.2, "classical_barrier_to_nonradiative_capture_eV": 2.24, "emission_peak_if_radiative_eV": 2.45, "emission_width_at_300_K_eV": 0.53}}}}, "formation_energy_from_the_elements_in_mid_gap": {"about": "The guest comes from its element at 0 K, and any atom that it replaces returns to its own, so no compound limits their chemical potentials. The Fermi level is in the middle of HSE06's gap, and each method has its own lowest charge there. The elements have r²SCAN's structures and magnetic orders in each method, but for weak moments and moves worth under 0.05 eV, and any change that r²SCAN found in a larger supercell is added in each, unless the notes on HSE06 say otherwise. Unless it's noted otherwise, the r²SCAN and rev-vdW-DF2 values are VASP's, shifted by our DFT code's difference from it on single points in r²SCAN. The HSE06 value comes from the same code and supercells as its levels, with no dispersion forces. The rev-vdW-DF2 value comes from single points in VASP on r²SCAN's structures and spins, at each charge within 0.5 eV of the lowest in r²SCAN. HSE06's and rev-vdW-DF2's formation energies haven't been checked against measurements.", "r²SCAN": {"program": "VASP, shifted towards our DFT code", "charge": -1, "energy_eV": 3.42}, "HSE06": {"program": "our DFT code", "charge": -1, "energy_eV": 3.44, "by_charge_with_fermi_level_at_valence_band_top_eV": {"0": 4.66, "−1": 5.3}}, "rev-vdW-DF2": {"program": "VASP, shifted towards our DFT code", "charge": -1, "energy_eV": 3.41}, "agreement": {"on_the_sign": "they agree", "spread_eV": 0.03, "spread_as_percent_of_the_mean_size": 1}}, "explaining_quantities": {"about": "These are for the first supercell, and the charges that came out stable, except those whose energy is only an estimate. Each functional relaxes from the last one's structure, and stops once it's predicted to gain under 8 meV more (16 in r²SCAN, after its first step), so distances may be a few hundredths of an Å off its own minimum, or still the last one's. One k-point can split bonds that should be equal, by as much as 6% for a soft centre in a narrow gap, and so a splitting of that size doesn't show a real distortion. A guest's move off its site may be false too. Orbitals are Kohn–Sham ones at the supercell's one k-point, which misses the band edges, and count from that functional's own valence-band top with no correction for the cell's charge, so they aren't transition levels. The nearest atoms needn't all be bonded.", "host_band_edges_on_r²SCAN's_structure_with_the_mean_potentials_aligned": {"r²SCAN": {"valence_band_top_eV": 0.0, "conduction_band_bottom_eV": 2.99}, "HSE06": {"valence_band_top_eV": -0.67, "conduction_band_bottom_eV": 3.04}}, "host_static_permittivity_in_r²SCAN_principal_values": [9.7, 9.8, 11.6], "r²SCAN": {"moments_and_shares": "within VASP's atomic spheres", "nearest_atoms_of_the_replaced_atom_Å": {"N": [1.91, 1.93, 1.93, 2.06]}, "by_charge": {"0": {"nearest_atoms_Å": {"N": [2.22, 2.27, 2.3, 2.32]}, "guest_off_its_site_Å": 0.12, "largest_move_of_a_host_atom_Å": 0.33, "percent_of_the_trapped_carrier_on_the_guest": 1}, "-1": {"nearest_atoms_Å": {"N": [2.25, 2.25, 2.3, 2.37]}, "guest_off_its_site_Å": 0.07, "largest_move_of_a_host_atom_Å": 0.36, "the_cell's_moment_μB": 0, "highest_filled_orbital": {"eV": 0.07, "percent_on_the_guest": 1}, "lowest_empty_orbital": {"eV": 3.64, "percent_on_the_guest": 8}}}}, "HSE06": {"moments_and_shares": "Hirshfeld's and Voronoi's, in our DFT code", "nearest_atoms_of_the_replaced_atom_Å": {"N": [1.91, 1.93, 1.93, 2.07]}, "by_charge": {"0": {"nearest_atoms_Å": {"N": [2.21, 2.21, 2.3, 2.36]}, "guest_off_its_site_Å": 0.17, "largest_move_of_a_host_atom_Å": 0.33, "the_cell's_moment_μB": 1, "moment_on_the_guest_μB": 0.02, "highest_filled_orbital": {"eV": -0.01, "percent_on_the_guest": 1}, "lowest_empty_orbital": {"eV": 1.09, "percent_on_the_guest": 3}}, "-1": {"nearest_atoms_Å": {"N": [2.23, 2.23, 2.28, 2.35]}, "guest_off_its_site_Å": 0.05, "largest_move_of_a_host_atom_Å": 0.33, "the_cell's_moment_μB": 0, "highest_filled_orbital": {"eV": 0.08, "percent_on_the_guest": 2}, "lowest_empty_orbital": {"eV": 4.45, "percent_on_the_guest": 6}}}}, "DD-RSH-CAM": {"moments_and_shares": "Hirshfeld's and Voronoi's, in our DFT code", "nearest_atoms_of_the_replaced_atom_Å": {"N": [1.91, 1.93, 1.93, 2.07]}, "by_charge": {"+1": {"nearest_atoms_Å": {"N": [2.22, 2.22, 2.33, 2.35]}, "guest_off_its_site_Å": 0.16, "largest_move_of_a_host_atom_Å": 0.33, "the_cell's_moment_μB": 2, "moment_on_the_guest_μB": 0.01, "highest_filled_orbital": {"eV": -0.15, "percent_on_the_guest": 2}, "lowest_empty_orbital": {"eV": 1.85, "percent_on_the_guest": 0}}, "0": {"nearest_atoms_Å": {"N": [2.21, 2.21, 2.3, 2.38]}, "guest_off_its_site_Å": 0.19, "largest_move_of_a_host_atom_Å": 0.34, "the_cell's_moment_μB": 1, "moment_on_the_guest_μB": 0.02, "highest_filled_orbital": {"eV": 0.0, "percent_on_the_guest": 1}, "lowest_empty_orbital": {"eV": 2.16, "percent_on_the_guest": 3}}, "-1": {"nearest_atoms_Å": {"N": [2.24, 2.24, 2.29, 2.37]}, "guest_off_its_site_Å": 0.06, "largest_move_of_a_host_atom_Å": 0.34, "the_cell's_moment_μB": 0, "highest_filled_orbital": {"eV": 0.09, "percent_on_the_guest": 3}, "lowest_empty_orbital": {"eV": 5.06, "percent_on_the_guest": 6}}}}}, "structure": {"host": {"relaxed_in": "r²SCAN", "relaxed_by": "our DFT code", "cell": {"a": 11.845, "b": 3.271, "c": 5.736, "beta": 118.34}, "sites": [["Y", "2a", 0, 0, 0], ["Al", "2a", 0.2359, 0, 0.8852], ["Al", "2a", 0.4979, 0, 0.4855], ["Al", "2a", 0.7508, 0, 0.414], ["N", "2a", 0.053, 0, 0.6809], ["N", "2a", 0.3036, 0, 0.2896], ["N", "2a", 0.5731, 0, 0.2669], ["N", "2a", 0.7878, 0, 0.784]], "starting_structure": "an ordered model of a disordered alloy, made by putting other elements into a structure from the Materials Project or the Crystallography Open Database and relaxing it with the learned potential PET-OMat"}, "defect_in_r²SCAN": {"supercell_vectors_Å": [[0.0, -9.812, 0.0], [9.133, 0.0, 5.029], [-8.634, -4.906, 5.067]], "the_16_nearest_atoms_from_the_guest_by_charge_Å": {"0": [["N", 1.11, 1.8, -0.67], ["N", -1.86, -0.08, -1.3], ["N", 0.96, -1.94, -0.77], ["N", -0.28, -0.09, 2.3], ["Y", -3.09, -0.08, 0.51], ["Al", -1.77, 1.57, -2.16], ["Al", 0.05, 3.21, -0.12], ["Al", -1.79, -1.75, -2.11], ["Y", 2.75, -1.71, 0.5], ["Al", -1.24, 1.55, 2.66], ["Al", 1.52, 1.61, -2.49], ["Y", 2.91, 1.55, 0.53], ["Al", -1.24, -1.71, 2.65], ["Al", 1.52, -0.09, 3.03], ["Al", -0.02, -3.44, -0.1], ["Al", 1.62, -1.76, -2.55]], "-1": [["N", 1.03, -1.89, -0.65], ["N", 1.03, 1.89, -0.65], ["N", -1.91, 0.0, -1.29], ["N", -0.35, 0.0, 2.34], ["Y", -3.12, 0.0, 0.51], ["Al", -1.82, 1.65, -2.14], ["Al", -1.82, -1.66, -2.14], ["Al", -0.03, 3.3, -0.1], ["Y", 2.82, 1.63, 0.53], ["Al", -0.03, -3.3, -0.1], ["Y", 2.82, -1.64, 0.53], ["Al", 1.45, 1.69, -2.46], ["Al", 1.45, -1.69, -2.47], ["Al", 1.46, -0.01, 3.04], ["Al", -1.31, 1.63, 2.67], ["Al", -1.31, -1.64, 2.67]]}}}, "notes": {"on all the methods": ["Charges from +1 to −1 were calculated, in a supercell of 72 atoms whose images lie 9.8 Å apart. There, at one mean-value k-point, away from Γ, VASP relaxed 81 defect structures with PBEsol, and then, with r²SCAN, the best at each charge that the defect held. A relaxation stops, often at its first step in the second functional, once it is predicted to gain under 4 meV more in the first or 8 meV in the second (16 after its first step), and that gain is counted. One that runs out of steps may have up to 50 meV left. The size correction (after Kumagai and Oba) uses a static permittivity of 9.7 to 11.6 by axis. Of the structures in PBEsol, 8 began from random distortions on the reported site, at charges of 0 and −1. Where PBEsol left other forms near the best there, the lowest few were relaxed in r²SCAN too. That stage found no clearly lower state that is counted. Each of three sites of Al had its own search through the charges. The numbers here are for the site Al1, on which the defect costs least in r²SCAN, to within 0.05 eV, at a charge of 0.", "The levels on the other sites are only for information, and are from r²SCAN's energies in the first supercell, counted from HSE06's valence-band top. On Al3 it costs 0.37 eV more in mid-gap, and has (+3/+2) at 0.15 eV; (+2/+1) at 0.43 eV; (+1/0) unsettled at 0.54 eV; (0/−1) at 0.76 eV. On Al2 it costs 0.73 eV more in mid-gap, and has (0/−1) at 0.79 eV.", "Only the nearest neighbours are listed, so longer bonds may be left out.", "An element's sites are numbered in the order in which the structure lists them.", "Every value leaves out spin–orbit coupling, which in r²SCAN hardly changes the host's gap.", "The host was relaxed with its symmetry kept. On a coarser k-mesh that both codes took, VASP's gap with the supercell's PAW files differs from our DFT code's in HSE06 by −0.021 eV (−0.6%), and in DD-RSH-CAM by −0.032 eV (−0.8%).", "DD-RSH-CAM's share of exact exchange comes from the electronic permittivity in r²SCAN, and wasn't made self-consistent. Fitted to the screening in the random-phase approximation on r²SCAN's bands, its inverse range is 1.39 Å⁻¹.", "The search can still miss a lower structure. In 91 settled defects of a random sample, twelve further random starting structures at each charge that they held lowered the least energy at some Fermi level by over 0.1 eV in 11, in r²SCAN's first supercell. The median of those falls was 0.4 eV (17% of the gap), and the largest 1.9 eV. Counting unstable charges too, 27 of 424 states fell by over 0.1 eV. This record's values include no such further random structures.", "To scale any error here, 0.1 eV is 2.7% of this crystal's gap in HSE06. The tests and other runs of ours that the methods' notes cite mostly used earlier builds of the programs."], "on r²SCAN": ["Aligned by the mean electrostatic potential, HSE06's valence-band top lies 0.67 eV below r²SCAN's, and its conduction-band bottom 0.05 eV above r²SCAN's, whose gap is 2.99 eV with the supercell's settings. Unless it is said below, a deep level stays put while those edges move, so its depth changes by that edge's shift.", "With r²SCAN, VASP also relaxed the states that are stable or nearly so in a larger supercell, of 144 atoms whose images lie 12.4 Å apart, and corrected them likewise. That changed their energies by −0.10 eV at 0 with the hole trapped and −0.10 eV at −1. The results include those changes, while the structures and the relaxation that follows a capture are the first cell's. Any other charge takes the change of the nearest one that was repeated without a trapped carrier. Counting from the valence-band top, the first cell alone gave (0/−1) at 0.76 eV. A still larger cell might move the formation energy by up to as much again, either way.", "At the level (0/−1) the hole is localised on and around one N (one with 2 Al, 1 Cd and 1 Y neighbours). Its energy is taken from the orbital that it empties, in the distorted cell with that orbital filled, since r²SCAN would spread it out, and moves with the valence-band top from r²SCAN to HSE06. It isn't known whether the defect can turn positive, since no starting structure put a second hole into the first one's distortion.", "At a charge of −1, it has 4 N at 2.25 to 2.37 Å, where Al had 4 N at 1.91 to 2.06 Å. At a charge of 0 the defect has the localised hole. 40% of its orbital is on one N, with 18% on one Y and 16% on another N nearby. The first N's 2 bonds to Al, of 1.84 to 1.87 Å, lengthen by between 0.03 and 0.06 Å, its bond to Y, of 2.17 Å, lengthens by 0.04 Å, and its bond to Cd, of 2.25 Å, lengthens by 0.05 Å.", "These energies put the crystal 276 meV per atom above its competing phases of other formulas, so it is taken as level with them, which narrows the chemical potentials' range or fixes them.", "The following capture's numbers are only for information, and aren't settled, since the carrier is loosely trapped, and in an earlier test in GaN such a one's emission came out 0.8 eV too low, or 23% of its gap. At a charge of 0 the defect can capture an electron from the conduction-band bottom, which frees 2.95 eV. The atoms then move, by 2.2 amu^½ Å in mass-weighted distance, and give 0.70 eV to phonons, so the emission peaks at 2.25 eV. Of that relaxation, 0.19 eV is the correction for the cell's size, mostly for the ions' polarisation beyond it. The motion and its forces are only those within the cell. By the forces that set off that motion, the phonons' mean energy is 64 meV, and so the Huang–Rhys factor is 11. That makes the band 0.50 eV wide at half its height in the cold, and 0.54 eV at 300 K. The two states' parabolas cross 1.8 eV up, which is the classical barrier to capture without light. Any error in HSE06's gap passes into these energies.", "By this method a hole also traps itself in the perfect crystal, by perhaps 0.18 eV, so no more than the rest of its depth binds it to the defect.", "N₂ is taken as no richer than at 1000 K and 1 bar, and all else is at 0 K. With the Fermi level less than 0.66 eV below the conduction-band bottom its energy is below zero, so it would form until it had pushed the Fermi level back. No growth is in equilibrium with so unstable a crystal. ", "The supercell's shape and volume were held, and the strain around this Cd reaches its images, so the formation energies may be too high or too low.", "In GaN, two holes that spread as far over their neighbours as this one still came out about 0.2 eV too deep, or 6% of its gap, in the larger supercell. HSE06 often makes so wide a gap too narrow, by a few tenths of an eV or, in the widest, by over 2 eV, so levels may lie further from one edge or both than is given, and one just inside the true gap may be missed. The edges' error also passes into the formation energies of charged states, and of those with a shallow or localised carrier.", "The chemical potentials rest on energies at 0 K in r²SCAN, by our DFT code, of the elements, the host and any competing phases, each relaxed within its symmetry and searched for lower magnetic states in small cells. Those phases were picked from lists of known and predicted crystals by earlier calculations and learned potentials' estimates, so one may have been missed. Unmeasured cells that seem to be only the host with a little of the guest weren't counted."], "on HSE06": ["Our DFT code then relaxed the perfect cell and five of the defect's structures in HSE06, on the same lattice. The perfect cell's atoms moved by up to 0.01 Å, which gained 0.02 eV, and the defect's structures were given the same moves beforehand. The valence-band top and the gap of 3.73 eV are HSE06's by our DFT code for the crystal's own cell, whose atoms were relaxed likewise, but on a k-mesh and with its symmetry kept. That widened the gap by 0.02 eV.", "At each structure's end our DFT code searched for a lower electronic state, with the net spin free. The atoms were held in that search, so it can miss a state that is lower only once they have moved. For the states that count it found none more than 0.03 eV lower.", "At a charge of +1 the defect was also relaxed from this hybrid's state at a charge of 0, with a further hole put on another N nearby, which gave no clearly lower state with that hole trapped.", "With r²SCAN, VASP also relaxed the states that are stable or nearly so in a larger supercell, of 144 atoms whose images lie 12.4 Å apart, and corrected them likewise. That changed their energies by −0.10 eV at 0 and −0.10 eV at −1. HSE06 wasn't run in that cell, and its energies at those charges are given the same changes. Any other charge takes the change of the nearest one that was repeated without a trapped carrier. Where its own hole is spread and not trapped, that state takes the change of the one without it.", "As the Fermi level rises through the gap, the defect's charge goes from 0 to −1. (0/−1) lies 0.64 eV above the valence-band top and 3.09 eV below the conduction-band bottom. No positive state was found to be stable in the gap.", "Counting from the valence-band top, the study from r²SCAN's energies, in HSE06's gap of 3.71 eV on r²SCAN's structure, has (0/−1) at 0.76 eV. That study's energy at a charge of 0 isn't plain r²SCAN's, whose self-interaction tends to spread a carrier. The trapped hole's energy is taken from its orbital, as calculated in the same structure without that carrier.", "At a charge of −1, it has 4 N at 2.23 to 2.35 Å, where Al had 4 N at 1.91 to 2.07 Å. At a charge of 0, with one unpaired electron and 55% of the atoms' spin on one N, it has 4 N at 2.21 to 2.36 Å, where Al had 4 N at 1.91 to 2.07 Å.", "The defect's own relaxation in HSE06 gained 0.13 eV at 0 and 0.01 eV at −1. With self-interaction taken out, the study in r²SCAN traps a hole 0.76 eV from the valence-band top, at a charge of 0. Methods can differ by half an eV or more on such a carrier, even on one structure.", "At a charge of 0 the defect can capture an electron from the conduction-band bottom, which frees 3.09 eV. The atoms then move, by 2.2 amu^½ Å in mass-weighted distance, and give 0.55 eV to phonons, so the emission peaks at 2.54 eV. Of that relaxation, 0.18 eV is the correction for the cell's size, mostly for the ions' polarisation beyond it. The motion and its forces are only those within the cell. By the forces that set off that motion, the phonons' mean energy is 64 meV, and so the Huang–Rhys factor is 8.7. That makes the band 0.44 eV wide at half its height in the cold, and 0.48 eV at 300 K. The two states' parabolas cross 2.9 eV up, which is the classical barrier to capture without light. Any error in HSE06's gap passes into these energies. Stiff modes rule the phonons' mean energy, so the Huang–Rhys factor is a lower bound. This hybrid's light, as it's calculated here, wasn't checked against measurement.", "These further numbers aren't settled. A state at a charge of +1 isn't counted, since a carrier is held only weakly or loosely, and a distortion that wasn't calculated might trap it. If it is counted, then by HSE06's own states, at +1, 0 and −1, (+1/0) lies 0.13 eV above the valence-band top. The energy of so spread a hole depends on the cell. At its one k-point, the perfect crystal's highest filled level lies 0.04 eV below the valence-band top, and the hole gains up to 0.15 eV by exchange with itself.", "HSE06 often makes so wide a gap too narrow, by a few tenths of an eV or, in the widest, by over 2 eV, so levels may lie further from one edge or both than is given, and one just inside the true gap may be missed.", "The search can miss holes that are trapped on separate anions, and the hybrid was given a further start for them only where its notes say so, on one choice of atoms. So a state with several holes may lie lower than any here, by some tenths of an eV or more, which would move or add levels on the valence band's side."], "on DD-RSH-CAM": ["Our DFT code then relaxed the perfect cell and four of the defect's structures in DD-RSH-CAM, on the same lattice. The perfect cell's atoms moved by up to 0.01 Å, which gained 0.03 eV, and the defect's structures were given the same moves beforehand. The valence-band top and the gap of 4.26 eV are DD-RSH-CAM's by our DFT code for the crystal's own cell, whose atoms were relaxed likewise, but on a k-mesh and with its symmetry kept. That widened the gap by 0.04 eV. DD-RSH-CAM's share of exact exchange falls from 100% at short range to 20% at long range, which is the inverse of the crystal's electronic permittivity, and is half way between at 0.3 Å.", "At each structure's end our DFT code searched for a lower electronic state, with the net spin free. The atoms were held in that search, so it can miss a state that is lower only once they have moved. For the states that count it found none more than 0.03 eV lower.", "With r²SCAN, VASP also relaxed the states that are stable or nearly so in a larger supercell, of 144 atoms whose images lie 12.4 Å apart, and corrected them likewise. That changed their energies by −0.10 eV at 0 and −0.10 eV at −1. DD-RSH-CAM wasn't run in that cell, and its energies at those charges are given the same changes. Any other charge takes the change of the nearest one that was repeated without a trapped carrier. Where its own hole is spread and not trapped, that state takes the change of the one without it.", "As the Fermi level rises through the gap, the defect's charge goes from +1 to 0, then −1. (+1/0) lies 0.57 eV above the valence-band top and 3.69 eV below the conduction-band bottom. (0/−1) lies 1.14 eV above the valence-band top and 3.12 eV below the conduction-band bottom.", "Counting from the valence-band top, the study from r²SCAN's energies, in HSE06's gap of 3.7 eV, has (0/−1) at 0.76 eV. That puts (0/−1) 2.95 eV below HSE06's conduction-band bottom. That study's energy at a charge of 0 isn't plain r²SCAN's, whose self-interaction tends to spread a carrier. The trapped hole's energy is taken from its orbital, as calculated in the same structure without that carrier.", "At a charge of −1, it has 4 N at 2.24 to 2.37 Å, where Al had 4 N at 1.91 to 2.07 Å. At a charge of 0, with one unpaired electron and 64% of the atoms' spin on one N, it has 4 N at 2.21 to 2.38 Å, where Al had 4 N at 1.91 to 2.07 Å. At a charge of +1, with two unpaired electrons and 62% of the atoms' spin on two N, it has 4 N at 2.22 to 2.35 Å, where Al had 4 N at 1.91 to 2.07 Å.", "The defect's own relaxation in DD-RSH-CAM gained 0.20 eV at +1, 0.18 eV at 0 and 0.01 eV at −1. With self-interaction taken out, the study in r²SCAN traps a hole 0.76 eV from the valence-band top, at a charge of 0. Methods can differ by half an eV or more on such a carrier, even on one structure.", "At a charge of 0 the defect can capture an electron from the conduction-band bottom, which frees 3.12 eV. The atoms then move, by 2.2 amu^½ Å in mass-weighted distance, and give 0.67 eV to phonons, so the emission peaks at 2.45 eV. Of that relaxation, 0.18 eV is the correction for the cell's size, mostly for the ions' polarisation beyond it. The motion and its forces are only those within the cell. By the forces that set off that motion, the phonons' mean energy is 66 meV, and so the Huang–Rhys factor is 10. That makes the band 0.49 eV wide at half its height in the cold, and 0.53 eV at 300 K. The two states' parabolas cross 2.2 eV up, which is the classical barrier to capture without light. Any error in DD-RSH-CAM's gap passes into these energies. Stiff modes rule the phonons' mean energy, so the Huang–Rhys factor is a lower bound. This hybrid's light, as it's calculated here, wasn't checked against measurement.", "No starting structure put a second hole into the first one's distortion, so a state with two may lie lower than any here, which would deepen its level or add one.", "The search can miss holes that are trapped on separate anions, and the hybrid was given a further start for them only where its notes say so, on one choice of atoms. So a state with several holes may lie lower than any here, by some tenths of an eV or more, which would move or add levels on the valence band's side."]}, "run_times": ["HSE06 single point, with a search for lower states, in our DFT code, 2 runs (72 atoms): 175 to 186 s each on 8 vCPUs (AMD EPYC, Intel Xeon).", "HSE06 relaxation, with a search for lower states, in our DFT code, 6 runs (72 atoms): 117 to 1,663 s each on 8 vCPUs (AMD EPYC, Intel Xeon).", "HSE06 band edges of the host in our DFT code (8 atoms): 15 s on 16 vCPUs (AMD EPYC).", "HSE06 relaxation of the host's own cell in our DFT code (8 atoms): 34 s on 8 vCPUs (AMD EPYC).", "HSE06 band edges of the host in our DFT code (8 atoms): 35 s on 8 vCPUs (Intel Xeon).", "DD-RSH-CAM single point, with a search for lower states, in our DFT code, 2 runs (72 atoms): 261 to 277 s each on 8 vCPUs (AMD EPYC, Intel Xeon).", "DD-RSH-CAM relaxation, with a search for lower states, in our DFT code, 5 runs (72 atoms): 179 to 2,141 s each on 8 vCPUs (AMD EPYC, Intel Xeon).", "DD-RSH-CAM band edges of the host in our DFT code (8 atoms): 25 s on 16 vCPUs (AMD EPYC).", "DD-RSH-CAM relaxation of the host's own cell in our DFT code (8 atoms): 42 s on 8 vCPUs (AMD EPYC).", "DD-RSH-CAM band edges of the host in our DFT code (8 atoms): 39 s on 8 vCPUs (AMD EPYC).", "HSE06 single point of a reference in our DFT code, 2 runs (1 to 2 atoms): 12 to 33 s each on 8 vCPUs (AMD EPYC).", "r²SCAN single point, with a search for lower states, in our DFT code, 3 runs (72 atoms): 29 to 109 s each on 8 vCPUs (AMD EPYC, Intel Xeon).", "r²SCAN single point of a reference in our DFT code, 2 runs (1 to 2 atoms): 3 to 4 s each on 8 vCPUs (AMD EPYC)."]}